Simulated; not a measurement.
{"formula": "FeRh2Se4", "space_group": "C2/m", "property": "infrared spectrum", "method": {"name": "r²SCAN+U (U = 2.5 eV on Fe), from the harmonic vibrations at Γ and the Born charges, with those charges from Berry phases, and with the electronic permittivity in PBEsol+U (U = 3.5 eV on Fe)", "program": "dft", "known_error": "In our tests of r²SCAN on 200 measured infrared and Raman lines of 41 crystals, half of the frequencies were within 1.6% and nine in ten within 7%, soft ones worst, but no intensity was compared with a measurement; none of those tests was on a magnet or was in r²SCAN+U."}, "notes": ["By symmetry, the optical modes are 6Ag + 3Bg, seen in Raman spectra alone; and 3Au + 6Bu, seen in infrared spectra alone.", "Only a few kinds of bond are examined in naming a mode's motion, so it may also stretch others.", "The lines are at their harmonic, transverse frequencies. Stability away from Γ wasn't calculated. Intensities are areas, averaged over directions and for a mole of the formula as it's written. A relative one has the largest as 100, and is null where symmetry forbids the line. Brackets give the direction of the field that is absorbed. Only the main shares of the kinetic energy are given.", "The remaining notes are on the crystal's structure and ground state.", "A non-collinear magnetic order, of which none was calculated, may be lower.", "r²SCAN's large moments can open a gap in a chalcogenide or pnictide of Fe, Co or Ni that is really a metal, as FeSe is, though a real gap may also be over twice as wide.", "r²SCAN can choose the wrong magnetic order, or give one to a crystal that really has none."], "values": {"infrared_active_lines": 9, "strongest_line_cm-1": null}, "structure": {"cell": {"a": 12.927, "b": 3.718, "c": 6.471, "beta": 120.75}, "sites": [["Fe", "2a", 0, 0, 0], ["Rh", "4i", 0.2559, 0, 0.2649], ["Se", "4i", 0.1328, 0, 0.4598], ["Se", "4i", 0.3676, 0, 0.0354]], "relaxed_in": "r²SCAN", "starting_structure": "a calculated one from the Materials Project"}, "ground_state": {"method": "r²SCAN", "program": "dft", "energy_above_hull_meV_per_atom": 41, "magnetic_order": "antiferromagnetic"}, "notes_on_the_results": {"notes": ["In r²SCAN the gap is under 0.3 eV, so the crystal was relaxed again in r²SCAN+U, with a U of 2.5 eV on Fe. These results are for that crystal, and the structure that is given is the one from which it began. The new cell is 2.6% larger, and its gap on the k-mesh is 0.48 eV. HSE06 gave no electronic permittivity. The response to a field didn't converge with the k-points of our usual mesh, and no finer one was run. So PBEsol stood in for HSE06, with a U of 3.5 eV on Fe. In our tests PBEsol+U's value was 8 to 34% above HSE06's in seven magnets, and 81% in one with a narrow gap, so it doesn't compare well with another crystal's in HSE06. In PBEsol+U the gap is only 0.06 eV, under our limit of 0.1 eV, below which the response to a field may not be converged. The response to a field didn't converge with the k-points. The DFT code puts the error of ε∞ at 4.2. So the spectrum's numbers are only as calculated, and none but the number of lines counts as a value.", "The Born charges, as means over directions and each element's atoms, are 2.59 for Fe, 1.62 for Rh and −1.46 for Se. A line's dipole needn't follow from the mean Born charges, since their principal values run from 1.12 to 4.12 for Fe, from 0.26 to 2.40 for Rh and from −3.21 to −0.27 for Se."]}, "run_times": {"this_property": ["r²SCAN+U single point, 4 runs (14 atoms, spin-polarised): from 11 s (24 k-points, light settings) to 62 s (36 k-points) on 4 vCPUs (AMD EPYC), summing to 1.7 min.", "r²SCAN+U single point, 2 runs (14 atoms, spin-polarised): 16 s (150 k-points) and 22 s (192 k-points) on 16 vCPUs (AMD EPYC).", "r²SCAN+U search for the lowest filling of the orbitals, 2 runs (14 atoms, 12 k-points, spin-polarised, light settings): 20 s to 4.0 min each on 4 vCPUs (AMD EPYC).", "r²SCAN+U relaxation (14 atoms, 72 k-points, spin-polarised, 6 steps): 20 s on 16 vCPUs (AMD EPYC).", "r²SCAN+U single point with band energies, 3 runs (14 atoms, 150 k-points, spin-polarised): from 12 s (bands at 11 k-points) to 36 s (bands at 151 k-points) on 16 vCPUs (AMD EPYC), summing to 66 s.", "r²SCAN+U finite-difference Γ-point phonons with their ground state (14 atoms, 150 k-points, spin-polarised): 29 min on 16 vCPUs (AMD EPYC).", "r²SCAN+U single point with Berry-phase polarisation, 15 runs (14 atoms, 240 k-points, spin-polarised): 2.8 to 7.4 min each on 16 vCPUs (AMD EPYC), summing to 79 min.", "HSE06 single point (14 atoms, 30 k-points, spin-polarised): 8.9 min on 16 vCPUs (AMD EPYC).", "HSE06 DFPT permittivity and Born charges with their ground state (14 atoms, 30 k-points, spin-polarised): 52 min on 32 vCPUs (AMD EPYC).", "PBEsol+U single point, 4 runs (14 atoms, spin-polarised): from 7 s (24 k-points, light settings) to 54 s (36 k-points) on 4 vCPUs (AMD EPYC), summing to 87 s.", "PBEsol+U single point (14 atoms, 150 k-points, spin-polarised): 12 s on 16 vCPUs (AMD EPYC).", "PBEsol+U search for the lowest filling of the orbitals, 2 runs (14 atoms, 12 k-points, spin-polarised, light settings): 9 s to 2.3 min each on 4 vCPUs (AMD EPYC).", "PBEsol+U single point with band energies, 5 runs (14 atoms, 150 k-points, spin-polarised): from 12 s (bands at 25 k-points) to 30 s (bands at 151 k-points) on 16 vCPUs (AMD EPYC), summing to 96 s.", "PBEsol+U DFPT permittivity and Born charges with their ground state, 2 runs (14 atoms, spin-polarised): 18 min (150 k-points, 840-point k-mesh for the field's response in a reduced basis) and 86 min (540 k-points) on 32 vCPUs (Intel Xeon).", "Together these used 117 vCPU-hours."]}}